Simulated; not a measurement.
{"formula": "Ta2Co2AlSb", "space_group": "I-42d", "property": "surface energy and band edges", "of": {"face": "(0 0 1)", "termination": "half a plane of Co, with Ta2AlSb at 1.45 Å beneath it as cut"}, "method": {"name": "r²SCAN on a slab, with HSE06 for the band edges that are marked so", "program": "dft", "known_error": "In our tests on ten faces, ionisation energies were on average 0.4 eV off in HSE06 and 0.8 in r²SCAN, and up to 1.1 and 1.7 too low (MgO), and seven faces' affinities 0.3 and 0.4 eV off on average, and up to 0.9 and 1.2; the surface energy is untested."}, "notes": ["The slab has no spin, so any moment that Co would take up at the face is left out.", "The band edges given are the crystal's own.", "The surface stress is rough: in our test on one face of a metal, it went from 0.8 to 1.9 N/m with the mesh and the thickness.", "The cut leaves half of one plane on each side, and a face that ends in a whole plane can have very different values.", "The slab is bare and stoichiometric. A learned potential (PET-OMat) chose its cut and starting positions, from which r²SCAN relaxed it, with its middle held. A reconstruction may have been missed.", "The values leave out spin–orbit coupling.", "The remaining notes are on the crystal's structure and ground state.", "r²SCAN puts the magnetic metals Cr, Fe and Co too low in energy beside many of their compounds, so one that has been made can seem unstable, most of all where that element is among its competing phases.", "In an intermetallic compound, boride, carbide or silicide of a transition metal, the gap in r²SCAN can be too wide as well as too narrow."], "caution": "Some of these results are doubtful; see the notes after them.", "values": {"surface_energy_J_per_m2": 2.74, "ionisation_energy_eV": 4.2, "electron_affinity_eV": 3.09, "ionisation_energy_hse06_eV": 4.36, "electron_affinity_hse06_eV": 3.0, "work_function_eV": 3.61, "gap_at_face_eV": 0.0, "tensile_surface_stress_averaged_over_directions_N_per_m": 2.3, "outer_atoms_move_out_from_slab_middle_A": {"Co": 0.02}}, "structure": {"cell": {"a": 5.818, "c": 11.63}, "sites": [["Ta", "8c", 0, 0, 0.2434], ["Co", "8d", 0.2466, 0.25, 0.125], ["Al", "4a", 0, 0, 0], ["Sb", "4b", 0, 0, 0.5]], "relaxed_in": "r²SCAN", "starting_structure": "a calculated one from the Open Quantum Materials Database", "slab": {"atoms": 36, "thickness_A": 17.4, "surface_cell": {"a": 5.82, "b": 5.82, "gamma": 90.0}}}, "ground_state": {"method": "r²SCAN", "program": "dft", "energy_above_hull_meV_per_atom": 51, "magnetic_order": "none"}, "notes_on_the_results": {"notes": ["The face has states of its own at the Fermi level. Moments or a larger reconstruction could open a gap and lower the energy.", "HSE06 was run on a mesh that is coarse for a slab with no gap, so its band edges are less sure.", "The cut breaks 11.8 Ta–Co (2.46 to 2.58 Å), 5.9 Co–Al (2.51 Å), 5.9 Co–Sb (2.53 Å), 5.9 Ta–Al (2.83 Å) and 5.9 Ta–Sb (2.98 Å) bonds per nm², for the two new faces together.", "Another cut of this face, which the learned potential puts about as low or lower, wasn't calculated to the end or failed a check."]}, "run_times": {"this_property": ["The learned potential PET-OMat, first guess at the structure, which DFT may not use (12 atoms): 7 s on 4 vCPUs (AMD EPYC).", "The learned potential PET-OMat, screening and relaxations of candidate slabs, 4 runs (at most 128 atoms): from 28 s (1 face) to 4.0 min (13 faces) on 16 vCPUs, summing to 6.5 min.", "r²SCAN single point, 20 runs: from 24 s (36 atoms, 16 k-points, cell with vacuum) to 5.0 min (72 atoms, 56 k-points, cell with vacuum) on 16 vCPUs (Intel Xeon), summing to 39 min.", "r²SCAN single point, 7 runs: from 24 s (12 atoms, 60 k-points) to 67 s (24 atoms, 16 k-points, cell with vacuum) on 4 vCPUs (Intel Xeon), summing to 5.5 min.", "r²SCAN relaxation in a fixed cell, 12 runs (cell with vacuum): from 28 s (24 atoms, 9 k-points, 6 steps) to 4.1 min (60 atoms, 36 k-points, 5 steps) on 16 vCPUs (Intel Xeon), summing to 19 min.", "r²SCAN single point with band energies, 3 runs (cell with vacuum): from 2.4 min (36 atoms, 100 k-points, bands at 28 k-points) to 7.9 min (72 atoms, 50 k-points, bands at 18 k-points) on 16 vCPUs (Intel Xeon), summing to 17 min.", "r²SCAN single point with band energies, 2 runs (12 atoms, bands at 1 k-point): 16 s (32 k-points) and 22 s (75 k-points) on 4 vCPUs (Intel Xeon).", "HSE06 single point with band energies (12 atoms, 75 k-points, bands at 3 k-points): 61 s on 16 vCPUs (Intel Xeon).", "HSE06 single point, 4 runs (cell with vacuum): from 1.8 min (24 atoms, 16 k-points) to 9.4 min (48 atoms, 8 k-points) on 16 vCPUs (Intel Xeon), summing to 17 min.", "Together these used 27 vCPU-hours.", "These runs were for 6 cuts of its faces together."]}}